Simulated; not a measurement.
{"formula": "YSc2Ru", "space_group": "P4/mmm", "property": "vacancy", "of": {"defect": "Sc vacancy", "ends_as": "Ru on Sc's site beside a vacancy of Ru", "charge": 0}, "method": {"name": "r²SCAN supercell, relaxed in a fixed cell", "program": "dft", "known_error": "In 25 pure metals the vacancy's energy was 0.3 eV from the measured one on average and up to 1.1 eV off; no alloy or metallic compound was checked, and of magnetic compounds only two oxides, whose O vacancies were 0.3 and 0.9 eV too high."}, "notes": ["It is in a supercell of 48 atoms that repeats every 10.8 Å.", "In the compound the chemical potential of Sc is at most its element's, and wherever it is lower, the vacancy costs less by as much."], "caution": "Some of these results are doubtful; see the notes after them.", "structure": {"cell": {"a": 3.257, "c": 8.563}, "sites": [["Y", "1a", 0, 0, 0], ["Sc", "2h", 0.5, 0.5, 0.3234], ["Ru", "1b", 0, 0, 0.5]], "relaxed_in": "r²SCAN", "starting_structure": "a calculated one from the Alexandria database"}, "values": {"formation_energy_with_its_atom_put_in_its_element_eV": 2.89, "the_same_with_no_atom_moved_eV": 3.22, "element_as": "hcp Sc (space group P6_3/mmc, ferromagnetic in r²SCAN, unlike the real metal; the moments lower that metal by about 40 meV per Sc atom)", "change_of_net_moment_muB": null}, "ground_state": {"method": "r²SCAN", "program": "dft", "energy_above_hull_meV_per_atom": 63, "magnetic_order": "none"}, "notes_on_the_results": {"notes": ["Relaxing moves the nearest atoms: 4 Ru by between 2.49 Å inwards and 0.02 Å outwards; 5 Sc by 0.10 to 0.35 Å inwards. One Ru atom moves into the empty site and leaves its own, so the defect is an antisite beside a vacancy of Ru. The distances that shorten by 0.4 Å or more, to under 3.6 Å, are 2 Ru–Y from 5.38 to 2.83 Å, 1 Y–Y from 4.61 to 3.60 Å, 2 Ru–Sc from 5.37 to 3.20 Å and 1 Ru–Ru from 4.61 to 2.96 Å.", "The vacancy is set against the supercell relaxed without it, which lies 0.07 eV under the undistorted crystal. A learned potential (PET-OMat) gave DFT its first guess. It also pushed the atoms around this vacancy to look for other minima, and the lowest that it reached in that way led DFT to the form that counts. Such a search can miss a still lower one. Also relaxed: the same site from its first guess, 0.10 eV higher (its largest move is Sc's 0.26 Å).", "It came out with a moment of 1.0 μB, which isn't settled, since r²SCAN gives false moments to some non-magnetic metals."]}, "run_times": {"this_property": ["The learned potential PET-OMat, relaxations of a supercell with a vacancy (47 atoms, 1 defect position): 26 s on 16 vCPUs (Intel Xeon).", "r²SCAN relaxation in a fixed cell, 5 runs (18 k-points): from 27 s (47 atoms, 4 steps) to 6.3 min (47 atoms, spin-polarised, 4 steps) on 16 vCPUs, summing to 13 min.", "r²SCAN single point, 9 runs: from 2.0 min (48 atoms, 144 k-points) to 33 min (47 atoms, 144 k-points, spin-polarised) on 16 vCPUs, summing to 73 min.", "r²SCAN single point, 2 runs (4 atoms): 16 s (216 k-points) and 38 s (1,728 k-points) on 4 vCPUs (AMD EPYC).", "Together these used 23 vCPU-hours.", "Its runs, timed or not, include those on the perfect crystal, but not any shared ones behind its element's energy."]}}